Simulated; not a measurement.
{"formula": "YAuSnTe3", "space_group": "P2_1/m", "property": "electric field gradients and quadrupole couplings", "method": {"name": "r²SCAN+rVV10", "program": "dft", "known_error": "These runs use's own PAW data, which differ from the ground state's."}, "notes": ["The gradients are for atoms at rest. Vzz is the tensor's principal value of largest size. A coupling is the size of eQVzz/h, for the isotope's tabulated quadrupole moment Q (Stone, IAEA, INDC(NDS)-0833, 2021). A site's number counts its element's sites in the structure's order.", "Spin–orbit coupling is left out, which can move the gradients at and beside Au, Sn and Te. In our tests it moved some heavy elements' by next to nothing, and Bi's in Bi₂Se₃ by over half.", "The remaining notes are on the crystal's structure and ground state.", "Without spin–orbit coupling, a narrow gap in r²SCAN+rVV10 of a compound of Sb, Te, Hg or Tl can be too wide as well as too narrow."], "caution": "Some of these results are doubtful; see the notes after them.", "values": {"sites": {"Y": {"Vzz_1e21_V_per_m2": -1.24, "asymmetry": 0.81}, "Au": {"Vzz_1e21_V_per_m2": -7.7, "asymmetry": 0.7, "Vzz_axis": "along c (towards a neighbouring Te)", "isotope": "197Au", "quadrupole_coupling_size_MHz": 102, "highest_NQR_line_MHz": 54.9}, "Sn": {"Vzz_1e21_V_per_m2": -6.6, "asymmetry": 0.67}, "Te1": {"Vzz_1e21_V_per_m2": -11.4, "asymmetry": 0.44}, "Te2": {"Vzz_1e21_V_per_m2": -22.2, "asymmetry": 0.63}, "Te3": {"Vzz_1e21_V_per_m2": 24.1, "asymmetry": 0.02}}}, "structure": {"cell": {"a": 8.515, "b": 4.255, "c": 10.129, "beta": 104.88}, "sites": [["Y", "2e", 0.1879, 0.25, 0.1777], ["Au", "2e", 0.5863, 0.25, 0.592], ["Sn", "2e", 0.7187, 0.25, 0.2726], ["Te", "2e", 0.0806, 0.25, 0.8577], ["Te", "2e", 0.2238, 0.25, 0.4838], ["Te", "2e", 0.567, 0.25, 0.8578]], "relaxed_in": "r²SCAN+rVV10", "starting_structure": "a calculated one from the Alexandria database"}, "ground_state": {"method": "r²SCAN+rVV10", "program": "dft", "energy_above_hull_meV_per_atom": 74, "magnetic_order": "none"}, "notes_on_the_results": {"notes": ["By Löwdin's projections in the DFT code, Au's d orbitals hold 9.76 electrons, and dxy + dx²−y² − (dxz + dyz)/2 − dz² is +0.01, with z along the axis of Vzz. These counts move charge from anions to cations, so they compare only between sites with like neighbours, and to about 0.03 electron. A positive imbalance makes Vzz more positive, but uneven p orbitals, which aren't counted, often outweigh it.", "The gradient at Au is less sure than the known error says. Those of linear gold(I) were 11 to 38% too small, and those of square-planar gold(III) up to 1.9 mm/s off, most of all where the measured one is near zero.", "Where the asymmetry is near 1, Vzz's sign and axis say little."]}, "run_times": {"this_property": ["r²SCAN+rVV10 single point with electric field gradients (12 atoms, 120 k-points): 81 s on 4 vCPUs (Intel Xeon).", "r²SCAN+rVV10 single point (12 atoms, 120 k-points): 23 s on 16 vCPUs (Intel Xeon).", "Together these used 12 vCPU-minutes."]}}